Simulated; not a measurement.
{"formula": "ZrP2S6", "space_group": "P4_2/m", "property": "elastic stiffness", "method": {"name": "r²SCAN, from the stresses under strains of about 1% with the atoms relaxed, at 0 K", "program": "dft", "known_error": "In our tests of r²SCAN on semiconductors and insulators without moments, the bulk modulus was typically 6% from the measured one (167 crystals), and the shear modulus 4%, mostly too high (57)."}, "notes": ["The constants are the independent ones, in Voigt's notation, with x along a and y in the plane of a and b.", "The first three moduli are a polycrystal's, as Hill's means of Reuss's and Voigt's bounds, and they give the sound speeds and the Debye temperature. The hydrostatic bulk modulus is a single crystal's, in the limit of zero pressure. The minimum conductivity is Cahill's estimate of what vibrations alone would carry in the same solid fully disordered, at high temperature, and isn't the crystal's.", "An elastically stable crystal can still have unstable vibrations.", "The remaining notes are on the crystal's structure and ground state.", "The gap in r²SCAN is typically 20 to 30% too narrow, by our tests."], "caution": "Some of these results are doubtful; see the notes after them.", "values": {"bulk_modulus_GPa": 25.4, "shear_modulus_GPa": 14.6, "young_modulus_GPa": 36.8, "poisson_ratio": 0.26, "elastically_stable": true, "elastic_constants_GPa": {"C11": 45.5, "C12": 2.1, "C13": 15.0, "C33": 95.6, "C44": 14.3, "C66": 5.4, "C16": -0.7}, "density_g_per_cm3": 2.6, "hydrostatic_bulk_modulus_GPa": 22.9, "bulk_modulus_bounds_GPa": [22.9, 27.9], "shear_modulus_bounds_GPa": [12.2, 17.1], "universal_anisotropy_index": 2.2, "bulk_over_shear_modulus": 1.73, "young_moduli_along_x_y_z_GPa": [43.1, 43.1, 86.1], "linear_compressibilities_along_x_y_z_per_TPa": [19.7, 19.7, 4.29], "longitudinal_sound_speed_km_per_s": 4.16, "transverse_sound_speed_km_per_s": 2.37, "mean_sound_speed_km_per_s": 2.64, "debye_temperature_K": 270, "minimum_lattice_thermal_conductivity_W_per_m_K": 0.59}, "structure": {"cell": {"a": 6.799, "c": 9.548}, "sites": [["Zr", "2e", 0, 0, 0.25], ["P", "4j", 0.0554, 0.3431, 0], ["S", "4j", 0.1807, 0.8405, 0], ["S", "8k", 0.2071, 0.3067, 0.1791]], "relaxed_in": "r²SCAN", "starting_structure": "a calculated one from the Materials Project"}, "ground_state": {"method": "r²SCAN", "program": "dft", "energy_above_hull_meV_per_atom": 0, "magnetic_order": "none"}, "notes_on_the_results": {"notes": ["The crystal is so anisotropic that its polycrystal's shear modulus, and what follows from that, is only a rough guide."]}, "run_times": {"this_property": ["r²SCAN relaxation in a fixed cell for the elastic constants, 5 runs (18 atoms, 54 k-points): from 11 s (1 step) to 69 s (6 steps) on 16 vCPUs, summing to 2.7 min."]}}